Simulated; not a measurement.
{"material": "amorphous B₄₈N₄₄H₈ at 2.924 g/cm³", "nominal_atomic_percent": {"B": 48.0, "H": 8.0, "N": 44.0}, "how_its_cells_were_made": "Learned potentials (NEPs) cooled 6 melts of about 105 atoms (starting temperature 4000 K) at 8.8 to 560 K/ps, at the stated density. Of several coolings of each, the amorphous one of lowest energy was annealed by the learned potential PET-MAD. The amorphous ones were 5 from NEP89. VASP, in r²SCAN+rVV10 without spin, then relaxed each glass's atoms at 0 K. Springs hindered gas molecules from forming while it was hot. The density is an input. So fast a quench leaves far more dangling bonds than a real film has, and the composition may really crystallise or unmix.", "remarks": ["Some of these results are doubtful; see the notes after them."], "cell": "Number 2 of 5. One cell's values scatter about the glass's.", "atoms_in_the_cell": {"B": 52, "H": 9, "N": 47}, "structure": {"method": "A learned potential's quench, last relaxed in r²SCAN+rVV10 by our DFT code.", "cubic_cell_side_angstrom": 8.872, "positions_angstrom": {"B": [[1.78, 6.21, 0.06], [2.1, 8.65, 3.28], [3.11, 6.25, 2.38], [7.33, 5.18, 4.33], [2.71, 8.62, 6.11], [8.22, 2.63, 7.76], [5.69, 2.89, 4.73], [0.27, 6.61, 3.53], [4.92, 2.75, 2.45], [2.59, 3.24, 1.7], [7.32, 0.49, 6.89], [7.51, 5.87, 1.79], [5.17, 6.98, 5.59], [6.34, 7.67, 0.6], [3.75, 0.28, 1.17], [5.56, 1.11, 8.48], [7.43, 1.89, 3.08], [2.04, 3.43, 8.51], [0.79, 0.86, 6.67], [0.06, 2.08, 1.11], [8.68, 8.57, 2.28], [7.46, 7.22, 5.95], [5.25, 5.26, 5.82], [6.69, 3.2, 0.74], [6.42, 5.43, 8.37], [4.78, 1.16, 6.23], [7.69, 0.91, 5.34], [3.79, 3.48, 6.57], [0.42, 5.61, 5.0], [0.32, 8.0, 4.75], [6.24, 0.69, 1.82], [8.25, 6.92, 8.32], [3.23, 6.7, 4.46], [0.89, 4.54, 7.0], [5.87, 7.68, 7.07], [8.26, 0.68, 0.29], [0.3, 3.71, 2.89], [2.88, 1.59, 8.32], [8.43, 3.0, 5.21], [4.52, 8.22, 3.41], [2.91, 5.92, 6.56], [8.76, 4.56, 0.26], [2.55, 4.24, 3.88], [5.2, 7.44, 1.69], [3.52, 1.53, 4.24], [0.02, 8.08, 0.77], [7.63, 4.88, 6.8], [4.29, 6.17, 8.8], [5.8, 3.26, 7.25], [6.92, 7.84, 3.72], [4.78, 4.78, 1.15], [0.86, 5.86, 2.22]], "H": [[5.3, 4.78, 3.78], [2.42, 3.61, 4.88], [1.0, 7.64, 6.71], [1.7, 1.8, 3.06], [2.68, 8.65, 1.27], [3.03, 7.48, 8.0], [1.68, 8.7, 8.11], [4.31, 4.89, 8.71], [0.94, 1.44, 4.6]], "N": [[1.14, 8.33, 5.92], [5.5, 7.7, 4.22], [5.59, 6.78, 8.31], [2.12, 0.57, 7.49], [4.11, 1.01, 0.07], [1.26, 4.64, 8.43], [3.61, 0.8, 5.49], [7.31, 0.18, 2.76], [3.2, 5.49, 3.72], [7.93, 5.48, 8.13], [5.04, 2.64, 6.15], [8.44, 1.18, 7.69], [6.58, 0.35, 0.44], [7.62, 7.06, 0.86], [8.5, 3.6, 6.65], [7.49, 7.8, 7.23], [6.28, 2.34, 2.03], [2.4, 1.14, 3.39], [2.94, 2.91, 7.56], [8.2, 3.18, 0.25], [6.14, 4.65, 7.03], [7.11, 2.18, 4.59], [4.35, 6.27, 1.56], [5.92, 4.48, 4.53], [3.16, 7.71, 3.42], [3.88, 4.82, 6.27], [0.34, 1.64, 5.4], [2.0, 6.14, 1.51], [1.43, 5.44, 6.11], [4.06, 3.58, 1.64], [5.67, 0.4, 7.09], [8.71, 4.97, 1.69], [3.42, 7.17, 5.82], [0.72, 8.2, 3.39], [6.01, 2.56, 8.4], [7.75, 8.21, 4.9], [1.85, 2.38, 0.65], [7.5, 6.37, 3.27], [0.8, 7.27, 8.56], [7.82, 5.83, 5.65], [6.26, 4.73, 0.91], [4.84, 8.86, 2.15], [8.67, 4.23, 4.26], [8.72, 2.35, 2.56], [1.82, 3.75, 2.75], [3.02, 6.46, 8.1], [4.59, 2.37, 3.8]]}}, "density": {"method": "It's an input.", "g_per_cm3": 2.92}, "pressure": {"method": "The static pressure at that density, in r²SCAN+rVV10 by our DFT code.", "known_error": "It was within 1.5 GPa of VASP's in 19 films. It depends on the quench, and isn't a prediction of a deposited film's stress.", "caution": "Some of these results are doubtful; see the notes after them.", "gpa": 10.6, "notes_on_the_results": {"caution": ["At this density the quenched network is strongly compressed, so the values below aren't those of a film that is free of stress."]}}, "thermal_conductivity": {"method": "Calculated by the harmonic theory of Allen and Feldman, in r²SCAN+rVV10 without spin, by our plane-wave PAW DFT code. That relaxed the cell's atoms again at its volume, to 0.003 eV/Å, and found its force constants by perturbation theory, at 500 eV and the k-point (¼, ¼, ¼). They were interpolated to 4×4×4 wavevectors, with the long-ranged forces of the Born charges. A mode's diffusivity sums its couplings to the others by the heat flux, and we gave that sum's delta function a Gaussian's standard deviation of 2.5 meV, which is four spacings of the lower half of the modes. The modes have Bose–Einstein statistics, and the structure is frozen at every temperature. Anharmonicity, the long free paths of sound waves, any electrons' heat and a film's interfaces are left out.", "known_error": "It failed its check, and can read far too low. For 17 films of silicon nitride, silicon and carbon at room temperature, it gave a median 0.7 of the measured value, and 0.4 to 1.0 for eight in ten. It told them apart no better than one constant does. Hydrogenated silicon came out at a third of the measured value, and a bulk diamond-like carbon at under a tenth. Three carbon films read 0.8 to 1.5 at room temperature, and 0.4 to 0.9 at 100 K.", "cautions": ["Some of these results are doubtful; see the notes after them."], "at_300_k_w_per_m_k": 1.96, "along_x_y_and_z_at_300_k_w_per_m_k": [1.87, 1.93, 2.07], "by_temperature_w_per_m_k": {"100 K": 0.469, "150 K": 0.875, "200 K": 1.28, "250 K": 1.65, "300 K": 1.96, "400 K": 2.42, "500 K": 2.73, "600 K": 2.93}, "notes_on_the_results": {"cautions": ["In this cell, halving or doubling the Gaussian changes the value at 300 K by 13%.", "In this cell, halving or doubling the Gaussian changes the value at 100 K by 40%."]}}, "dielectric_response": {"method": "Perturbation theory in r²SCAN+rVV10 by our DFT code, on a shifted 2×2×2 mesh, with the ions' part from the harmonic modes at Γ. One soft mode can dominate that part in a cell.", "known_error": "These weren't checked against measurements, and defect levels in a quenched cell's gap can inflate them. In 16 cells the electronic constant was a median 7% above that of a method in VASP, and the static one 11%.", "electronic_dielectric_constant": 5.13, "static_dielectric_constant": 8.55, "mean_born_charges_e": {"B": 1.84, "H": 0.24, "N": -2.08}}, "notes_on_the_results": {"remarks": ["1 of the 6 melts ended with crystallites or stacked layers, and is left out."]}, "run_times": ["r²SCAN+rVV10 relaxation, perturbation theory with a field and Allen–Feldman sums in our DFT code (108 atoms): 403 s on 16 vCPUs (AMD EPYC)."]}